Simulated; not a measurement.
{"formula": "Rb3Bi5Cu2S10", "space_group": "Pnnm", "property": "refractive index and optical absorption", "method": {"name": "r²SCAN+rVV10 by independent particles, moved to HSE06's gap, without excitons, local fields, phonons or spin–orbit coupling", "program": "dft", "known_error": "In our tests on 54 crystals with direct gaps over 1.2 eV, it missed the refractive index measured below the gap by 3% on average, while Abbe numbers were about a quarter too high, and absorption near the edge was often only half the measured."}, "notes": ["If p, d or f levels of Bi form a band edge, spin–orbit coupling mixes them, which can brighten a weak or forbidden transition, though not one that parity forbids, and can shrink the spread between polarisations.", "The onsets share the error of HSE06's gap. In our tests on 56 compounds of Tl, Pb or Bi, HSE06 without spin–orbit coupling missed the measured gap by 0.5 eV on average, and was usually too wide.", "Coordinates of k are in the reciprocal axes of the conventional cell.", "The remaining notes are on the crystal's structure and ground state.", "The ground state's band edges weren't searched for again with spin–orbit coupling, so its gap with that may be too wide. The ground state's two gaps alone don't show whether spin–orbit coupling has inverted the bands.", "r²SCAN+rVV10 puts Cu's and Ag's filled d levels too high, so such a compound's gap is typically 0.6 to 1.1 eV too narrow, and can close.", "With spin–orbit coupling a gap in r²SCAN+rVV10 is usually too narrow, unless the bands are inverted, so it needn't be nearer the real one than the gap without."], "caution": "Some of these results are doubtful; see the notes after them.", "structure": {"cell": {"a": 14.574, "b": 17.741, "c": 4.037}, "sites": [["Rb", "2a", 0, 0, 0], ["Rb", "4g", 0.4753, 0.2495, 0], ["Bi", "2c", 0, 0.5, 0], ["Bi", "4g", 0.2637, 0.6061, 0], ["Bi", "4g", 0.2837, 0.9062, 0], ["Cu", "4g", 0.2172, 0.2572, 0], ["S", "4g", 0.095, 0.3615, 0], ["S", "4g", 0.1251, 0.1503, 0], ["S", "4g", 0.2031, 0.7711, 0], ["S", "4g", 0.3313, 0.4664, 0], ["S", "4g", 0.3805, 0.0567, 0]], "relaxed_in": "r²SCAN+rVV10", "starting_structure": "a measured one from the Crystallography Open Database"}, "values": {"refractive_index_at_long_wavelengths": 2.86, "electronic_permittivity": 8.18, "refractive_index_at_589_nm": 3.23, "refractive_index_at_589_nm_by_polarisation": {"along a": 3.08, "along b": 3.26, "along c": 3.35}, "birefringence_at_long_wavelengths": 0.16, "birefringence_at_589_nm": 0.267, "abbe_number": null, "onset_of_direct_absorption_at_1_per_μm_eV": 1.56, "onset_above_band_gap_eV": 0.03, "onset_of_direct_absorption_at_10_per_μm_eV": 3.02, "direct_absorption_at_589_nm_per_μm": 0.7, "efficiency_of_an_ideal_solar_cell_0.5_μm_thick_by_direct_absorption_percent": 21.7}, "ground_state": {"method": "r²SCAN+rVV10", "program": "dft", "energy_above_hull_meV_per_atom": 1, "magnetic_order": "none"}, "notes_on_the_results": {"notes": ["Every transition is moved up by 0.76 eV, which makes the least direct gap 1.54 eV, as in HSE06. That is also its band gap, to within 0.02 eV.", "The transition across r²SCAN+rVV10's least direct gap, at the zone-boundary point k = (0.5, 0, 0), is weak: its Kane energy 2|p|²/m is 0.06 eV, as a mean over polarisations (0.00 along a, 0.00 along b and 0.18 along c). Several states lie at each end, and the Kane energy is summed over those at one end. The first transition at that point whose mean Kane energy is 1 eV or more lies 1.22 eV higher.", "Some polarisation reaches 1 per μm at 1.54 eV, and each has done so by 1.88 eV. But they don't all reach it at once until 2.50 eV. By axis, it is first reached at 1.88 eV along a, 1.66 eV along b and 1.54 eV along c.", "Up to 9 eV, the mean ε₂, smoothed by 0.1 eV, has a peak of 14 at 4.3 eV.", "Light of 589 nm lies above the direct gap, so the index there is the real part of a complex one, which we haven't tested and which can change fast with the wavelength. The mean index rises by 0.2969 from 656 to 486 nm, for an Abbe number of 7.5, which doesn't count, since the crystal absorbs at or near those wavelengths.", "Sunlight (AM1.5G) offers 27.8 mA/cm² above the band gap of 1.53 eV, of which a film 500 nm thick on a mirror, with no reflection at its front, absorbs 19.2. With only the radiative loss of a perfect absorber with that gap, a film's efficiency would be 21.7%.", "Spin–orbit coupling, which is left out, narrows the least direct gap by 0.45 eV, and may move the onsets by as much. The absorption at 589 nm could then be much stronger. A solar cell's efficiency could be far from this one."]}, "run_times": {"this_property": ["HSE06 single point with band energies (40 atoms, 6 k-points, bands at 3 k-points): 51 s on 32 vCPUs (Intel Xeon).", "r²SCAN+rVV10 single point with independent-particle optics (40 atoms, 32 k-points, 16-point k-mesh for the optics, 387 bands, k·p interpolation between the k-points): 59 s on 16 vCPUs (AMD EPYC).", "r²SCAN+rVV10 single point with independent-particle optics (40 atoms, 32 k-points, 1 k-point for the optics, 60 empty bands): 61 s on 16 vCPUs (AMD EPYC).", "Together these used 59 vCPU-minutes."]}}